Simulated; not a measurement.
{"formula": "TaVGaC", "space_group": "P6_3mc", "property": "Bader charges", "method": {"name": "r²SCAN, with Bader's analysis of the density", "program": "our DFT code", "known_error": "In our tests on over 100 crystals, our DFT code's and VASP's mean charges of an element differed by 0.01 e in the median, and by about 0.3 e at most, in perchlorates, where our DFT code's match a calculation with all the electrons."}, "notes": ["A Bader charge is not an oxidation state: in a salt it's usually smaller, and in an alloy it also counts how the atoms share the space.", "Our own script averages the atoms' charges, and gives any maximum of the density on a bond between two like atoms of a non-metal or metalloid to those atoms.", "Electrons between the atoms, as in an electride, count as an atom's unless the density has a maximum there.", "The values leave out spin–orbit coupling."], "caution": "The crystal's structure or ground state is in some doubt; see the notes after the results.", "values": {"mean_charges_e": {"Ta": 1.29, "V": 1.25, "Ga": -0.64, "C": -1.89}, "mean_basin_volumes_Å3": {"Ta": 13.6, "V": 9.6, "Ga": 18.2, "C": 10.8}}, "structure": {"cell": {"a": 3.029, "c": 13.14}, "sites": [["Ta", "2b", "1/3", "2/3", 0], ["V", "2b", "1/3", "2/3", 0.3235], ["Ga", "2b", "1/3", "2/3", 0.6682], ["C", "2a", 0, 0, 0.4022]], "relaxed_in": "r²SCAN", "starting_structure": "a calculated one from the Open Quantum Materials Database"}, "ground_state": {"method": "r²SCAN", "program": "our DFT code", "energy_above_hull_meV_per_atom": 20, "magnetic_order": "ferromagnetic", "kind_of_order_is_decided_in_this_method": false}, "notes_on_the_results": {"notes": ["The remaining notes are on the crystal's structure and ground state.", "The magnetic order is undecided, since the lowest states are too close to rank with confidence. DFT often gives a metal weak moments that the real one lacks, so this one's may not be real."]}, "run_times": {"this_property": ["Our DFT code, r²SCAN single point with Bader charges (8 atoms, 1,024 k-points, spin-polarised): 79 s on 4 vCPUs (Intel Xeon)."]}}